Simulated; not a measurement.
{"material": "amorphous SiO₂/largely crystalline HfO₂ with an oxide layer of 75% Ac and 25% Lu", "family": "dipole layers between amorphous silica and largely crystalline hafnia", "design": {"dopant": "Ac", "codopant": "Lu", "share": 25}, "added_cations_1e14_per_cm2": {"Ac": 5.44, "Lu": 1.81}, "method": "Learned potentials made this structure. NEP89 quenched the two films, and PET-MAD relaxed them, and then, with every mass set to 25 u, melted the middle of the stack at 5000 K, held it at 3200 K for 4.5 ps, cooled it to 1400 K in 9 ps and then to 100 K, and relaxed it. r²SCAN at 500 eV (PAW, Γ point, dipole correction) then relaxed it for up to 12 steps, towards 0.12 eV/Å. Atoms tagged 0 stayed where the potentials put them, and those tagged 2 moved as one body. The undoped stacks' and crystalline oxides' values were calculated beforehand in the DFT code, with the same PAW files. A threshold shift is the vacuum step of a blank, which is the same stack with a layer of HfO₂, less this stack's.", "check_against_measurements": "This method missed its check: for six elements, differences between mean shifts were 0.32 V off, where 0.25 was allowed and predicting no change gives 0.44. That supports a large change's direction, and not its size. The other quantities are unchecked. No measured shift was compared for Ac. No measured shift was compared for Lu.", "limits": "There is no silicon channel, gate metal or fixed charge, and the layer was put at the interface by hand. The potentials have no explicit long-range electrostatics. PET-MAD's energies favour large dipoles more than r²SCAN's do, so it probably exaggerates differences between layers. The slab's free faces can set its gap. The melt's height is fixed by an assumed volume for each oxide, which the added thickness mostly repeats.", "note": "This is one small glass. Its step scatters from glass to glass by 0.6 to 1.2 V, depending on the layer, so only the mean of many is a prediction. A state's shares are as the DFT code divides it among the atoms, and another division would give other shares.", "zero_of_the_shifts": "The blank only adds HfO₂ to HfO₂, which should shift nothing, yet its vacuum step lies 0.26 ± 0.05 V from that of the stack with no layer, for an unknown cause. So the zero of these shifts is unsure by about that much, and those from the blank were mostly more negative than the measured ones.", "threshold_shift_of_all_cells_V": {"mean": -0.499, "standard_error": 0.071, "cells": 128, "mean_from_the_stack_with_no_layer": -0.234}, "r2SCAN": {"vacuum_step_hafnia_less_silica_eV": -0.44, "slab_gap_eV": 3.742, "highest_filled_state_shares": {"Si": 0.0, "O": 0.92, "Hf": 0.02, "Ac": 0.06, "Lu": 0.0}, "lowest_empty_state_shares": {"Si": 0.32, "O": 0.6, "Hf": 0.02, "Ac": 0.06, "Lu": 0.01}, "threshold_shift_V": -1.088, "largest_force_left_eV_per_angstrom": 0.09, "dopants": {"Ac": {"effective_coordination_number": 5.53, "oxygen_bond_angstrom": 2.538, "share_of_its_oxygens_on_Si": 0.27, "share_of_its_oxygens_on_Hf": 0.64}, "Lu": {"effective_coordination_number": 5.32, "oxygen_bond_angstrom": 2.206, "share_of_its_oxygens_on_Si": 0.18, "share_of_its_oxygens_on_Hf": 0.73}}, "Si_O_Si_bridges": 45, "oxygens_on_one_Si": 6, "O_O_bonds": 0}, "structure_from_the_learned_potentials": {"cell_angstrom": [10.5, 10.5, 30.0], "elements": "Si O O O O O O O O O Si O Si O O Si Si Si O O O O Si O O O O O Si O O Si O O O Si Si O O O O O O O O Si O Si O O Si Si Si O Si Si Si Si O O Si O O Si O O O Si O O Si O O O Hf Hf Hf O O Hf Hf O O O O Hf O O O Hf O O Hf O O O Hf O O Hf Hf Hf O Hf O O O O Hf O Hf O O O Hf Hf O O O O Hf O Hf O Hf O O O O Hf O O O O O O O Hf O O O O Hf Hf Ac O O O O Ac Ac Lu O O O O Ac Lu O O Ac O O Ac", "tags": "10111111100010110000100100100100111111000100100010111111100011001100011121121111111122221112121212122121122122222111212221212212122211211121122211111111111111111111", "positions_angstrom": [[6.804, 4.378, 11.673], [1.604, 3.578, 8.783], [9.039, 1.935, 9.564], [3.117, 4.767, 13.117], [7.275, 5.89, 12.17], [8.423, 9.987, 10.255], [9.118, 0.362, 12.838], [5.966, 4.444, 10.28], [6.581, 0.014, 12.08], [5.848, 6.997, 9.146], [1.526, 3.075, 7.25], [8.261, 9.441, 5.519], [9.46, 3.235, 10.43], [1.726, 1.472, 7.185], [9.898, 6.562, 11.767], [0.218, 5.995, 10.45], [8.939, 3.014, 6.165], [4.393, 4.19, 7.192], [9.164, 0.213, 7.642], [5.529, 4.785, 6.134], [2.0, 9.274, 10.574], [5.599, 0.946, 6.348], [9.341, 0.075, 6.024], [1.545, 5.346, 11.099], [7.541, 5.536, 7.703], [2.897, 3.779, 6.586], [3.955, 0.157, 11.955], [0.413, 10.182, 5.762], [8.28, 0.438, 8.962], [9.83, 4.74, 9.814], [4.138, 5.215, 8.425], [7.196, 8.347, 6.151], [3.425, 3.587, 10.533], [8.098, 8.408, 12.276], [1.532, 0.165, 12.738], [2.408, 0.106, 11.385], [1.827, 8.418, 9.211], [5.748, 3.804, 12.763], [1.435, 9.415, 8.002], [3.192, 10.084, 6.114], [8.231, 4.339, 5.462], [0.459, 2.917, 11.181], [5.116, 2.912, 7.888], [6.744, 0.899, 8.677], [8.286, 6.98, 9.956], [7.1, 5.345, 6.144], [7.702, 2.66, 7.189], [7.386, 6.855, 8.647], [3.311, 7.797, 8.908], [7.171, 6.848, 5.463], [1.942, 2.94, 10.25], [4.387, 4.832, 10.005], [5.216, 9.615, 12.061], [8.212, 3.524, 11.5], [4.781, 8.405, 9.183], [8.341, 6.979, 11.578], [8.13, 10.018, 11.896], [1.708, 10.411, 6.746], [7.702, 8.119, 7.681], [9.097, 1.572, 5.373], [4.322, 3.763, 13.61], [2.301, 7.276, 12.797], [4.488, 10.1, 8.343], [6.295, 1.896, 7.486], [0.731, 7.207, 9.452], [5.155, 8.781, 10.699], [5.653, 8.899, 6.169], [4.717, 10.113, 6.734], [10.487, 3.394, 6.676], [2.219, 1.348, 10.365], [2.738, 5.959, 12.057], [4.017, 6.046, 11.03], [4.691, 5.983, 24.626], [6.47, 4.479, 18.918], [8.747, 6.372, 16.63], [6.13, 9.486, 23.1], [2.457, 4.009, 20.539], [8.832, 9.828, 19.66], [2.504, 0.069, 15.492], [0.055, 9.315, 18.782], [5.18, 6.169, 19.186], [0.003, 6.398, 15.734], [5.903, 0.784, 15.737], [6.336, 7.905, 18.838], [2.249, 5.985, 24.575], [0.879, 2.485, 23.094], [9.942, 9.485, 24.626], [5.015, 0.736, 22.808], [1.205, 7.571, 18.887], [7.529, 0.848, 20.419], [0.856, 0.951, 18.746], [10.264, 7.735, 22.812], [9.955, 2.686, 18.028], [5.016, 7.734, 22.813], [3.362, 0.146, 18.59], [10.265, 4.236, 22.81], [4.968, 9.533, 19.418], [2.249, 2.486, 24.568], [8.962, 5.712, 20.525], [8.796, 4.234, 24.203], [6.133, 2.485, 23.105], [10.496, 5.908, 19.296], [9.942, 5.985, 24.626], [2.509, 7.728, 20.5], [6.424, 9.57, 20.958], [5.015, 4.234, 22.812], [2.291, 0.733, 22.613], [6.376, 0.514, 18.784], [0.88, 5.986, 23.1], [2.249, 9.489, 24.573], [3.543, 4.233, 24.201], [7.5, 2.488, 24.582], [7.543, 4.231, 22.619], [9.21, 7.397, 18.475], [7.59, 4.178, 20.503], [2.326, 1.167, 17.153], [7.543, 0.74, 22.619], [0.812, 2.453, 16.406], [7.542, 7.735, 22.618], [4.69, 9.484, 24.624], [3.543, 0.733, 24.198], [1.12, 2.467, 21.03], [6.13, 5.984, 23.102], [6.393, 6.019, 20.943], [3.544, 7.733, 24.202], [7.5, 9.488, 24.573], [1.087, 9.442, 20.732], [2.293, 4.237, 22.614], [3.61, 5.742, 20.378], [8.794, 7.734, 24.202], [9.944, 2.484, 24.623], [10.264, 0.734, 22.808], [3.635, 9.58, 20.903], [9.492, 4.678, 17.894], [4.691, 2.482, 24.627], [8.75, 2.509, 19.757], [3.055, 7.024, 15.633], [2.341, 0.798, 20.444], [7.5, 5.986, 24.575], [1.385, 4.37, 18.816], [1.145, 6.024, 20.989], [2.292, 7.735, 22.618], [0.88, 9.485, 23.098], [8.796, 0.734, 24.203], [1.323, 8.182, 14.766], [3.657, 2.321, 13.763], [6.477, 2.484, 21.017], [3.89, 7.851, 19.022], [4.592, 5.514, 17.402], [2.453, 4.846, 16.51], [0.333, 1.677, 13.832], [4.332, 0.452, 14.466], [3.52, 2.422, 20.151], [7.276, 5.203, 16.007], [5.038, 8.976, 13.535], [7.593, 7.886, 15.943], [6.038, 3.188, 16.919], [7.814, 7.732, 20.394], [3.553, 2.649, 16.966], [4.703, 4.403, 15.041], [7.714, 10.14, 16.795], [10.319, 9.642, 16.863], [8.526, 1.964, 16.965], [5.47, 6.772, 15.256]]}, "structure_after_r2SCAN": {"cell_angstrom": [10.5, 10.5, 30.0], "elements": "Si O O O O O O O O O Si O Si O O Si Si Si O O O O Si O O O O O Si O O Si O O O Si Si O O O O O O O O Si O Si O O Si Si Si O Si Si Si Si O O Si O O Si O O O Si O O Si O O O Hf Hf Hf O O Hf Hf O O O O Hf O O O Hf O O Hf O O O Hf O O Hf Hf Hf O Hf O O O O Hf O Hf O O O Hf Hf O O O O Hf O Hf O Hf O O O O Hf O O O O O O O Hf O O O O Hf Hf Ac O O O O Ac Ac Lu O O O O Ac Lu O O Ac O O Ac", "tags": "10111111100010110000100100100100111111000100100010111111100011001100011121121111111122221112121212122121122122222111212221212212122211211121122211111111111111111111", "positions_angstrom": [[6.872, 4.358, 11.529], [1.604, 3.578, 8.783], [9.07, 1.933, 9.515], [3.204, 4.841, 13.085], [7.271, 5.87, 12.1], [8.455, 9.986, 10.244], [9.026, 0.275, 12.914], [6.048, 4.459, 10.13], [6.565, 0.095, 11.941], [5.848, 6.997, 9.146], [1.526, 3.075, 7.25], [8.261, 9.441, 5.519], [9.526, 3.241, 10.367], [1.726, 1.472, 7.185], [9.902, 6.53, 11.734], [0.248, 5.985, 10.424], [8.939, 3.014, 6.165], [4.393, 4.19, 7.192], [9.164, 0.213, 7.642], [5.529, 4.785, 6.134], [1.936, 9.344, 10.582], [5.599, 0.946, 6.348], [9.341, 0.075, 6.024], [1.597, 5.338, 11.044], [7.541, 5.536, 7.703], [2.897, 3.779, 6.586], [3.929, 0.191, 11.883], [0.413, 10.182, 5.762], [8.28, 0.438, 8.962], [9.866, 4.758, 9.739], [4.138, 5.215, 8.425], [7.196, 8.347, 6.151], [3.47, 3.578, 10.499], [8.012, 8.383, 12.214], [1.514, 0.229, 12.803], [2.337, 0.17, 11.429], [1.809, 8.453, 9.249], [5.802, 3.694, 12.518], [1.435, 9.415, 8.002], [3.192, 10.084, 6.114], [8.231, 4.339, 5.462], [0.485, 2.964, 11.124], [5.116, 2.912, 7.888], [6.744, 0.899, 8.677], [8.31, 6.97, 9.922], [7.1, 5.345, 6.144], [7.702, 2.66, 7.189], [7.386, 6.855, 8.647], [3.287, 7.811, 8.94], [7.171, 6.848, 5.463], [1.953, 2.966, 10.259], [4.444, 4.806, 9.976], [5.206, 9.692, 11.95], [8.268, 3.534, 11.404], [4.768, 8.392, 9.172], [8.356, 6.965, 11.54], [8.097, 10.01, 11.876], [1.708, 10.411, 6.746], [7.702, 8.119, 7.681], [9.097, 1.572, 5.373], [4.461, 3.824, 13.458], [2.368, 7.359, 12.566], [4.488, 10.1, 8.343], [6.295, 1.896, 7.486], [0.729, 7.228, 9.454], [5.176, 8.781, 10.658], [5.653, 8.899, 6.169], [4.717, 10.113, 6.734], [10.487, 3.394, 6.676], [2.215, 1.377, 10.357], [2.8, 5.981, 11.975], [4.117, 6.022, 10.999], [5.094, 6.352, 24.253], [6.964, 4.906, 18.518], [9.136, 6.53, 16.256], [6.532, 9.855, 22.727], [2.843, 4.368, 20.168], [9.216, 10.215, 19.225], [2.979, 0.222, 15.456], [0.448, 9.693, 18.376], [5.595, 6.542, 18.768], [0.437, 6.622, 15.497], [6.298, 1.014, 15.501], [6.752, 8.335, 18.452], [2.652, 6.354, 24.202], [1.282, 2.854, 22.722], [10.344, 9.854, 24.253], [5.418, 1.105, 22.436], [1.611, 7.964, 18.491], [7.914, 1.222, 20.062], [1.253, 1.276, 18.409], [10.667, 8.104, 22.439], [10.386, 3.008, 17.708], [5.419, 8.103, 22.44], [3.765, 0.507, 18.358], [10.668, 4.605, 22.437], [5.349, 9.903, 19.135], [2.652, 2.854, 24.195], [9.386, 6.09, 20.166], [9.198, 4.603, 23.83], [6.535, 2.854, 22.732], [10.893, 6.28, 18.906], [10.344, 6.354, 24.253], [2.892, 8.087, 20.119], [6.84, 9.925, 20.617], [5.418, 4.603, 22.439], [2.694, 1.102, 22.24], [6.726, 0.91, 18.484], [1.283, 6.355, 22.727], [2.652, 9.858, 24.2], [3.946, 4.602, 23.828], [7.903, 2.857, 24.209], [7.946, 4.6, 22.246], [9.608, 7.774, 18.1], [8.01, 4.557, 20.117], [2.801, 1.53, 16.91], [7.946, 1.109, 22.246], [1.288, 2.795, 16.144], [7.945, 8.104, 22.245], [5.093, 9.853, 24.251], [3.946, 1.102, 23.825], [1.493, 2.821, 20.66], [6.532, 6.353, 22.729], [6.794, 6.392, 20.565], [3.947, 8.102, 23.829], [7.903, 9.857, 24.2], [1.462, 9.795, 20.352], [2.696, 4.606, 22.241], [4.008, 6.064, 19.928], [9.197, 8.103, 23.829], [10.346, 2.852, 24.25], [10.667, 1.103, 22.435], [4.022, 9.909, 20.618], [9.824, 4.976, 17.605], [5.093, 2.851, 24.254], [9.121, 2.832, 19.362], [3.53, 7.24, 15.28], [2.724, 1.154, 20.121], [7.903, 6.355, 24.202], [1.707, 4.667, 18.479], [1.547, 6.403, 20.603], [2.695, 8.104, 22.245], [1.283, 9.854, 22.725], [9.198, 1.103, 23.83], [1.778, 8.49, 14.579], [3.807, 2.409, 13.698], [6.886, 2.874, 20.648], [4.302, 8.228, 18.691], [5.088, 5.854, 17.019], [2.862, 5.131, 16.135], [0.124, 1.504, 14.29], [4.689, 0.62, 14.304], [3.911, 2.777, 19.869], [7.812, 5.303, 15.495], [5.125, 9.072, 13.432], [7.964, 8.038, 15.621], [6.481, 3.443, 16.58], [8.22, 8.086, 20.014], [4.037, 2.976, 16.782], [5.049, 4.551, 14.765], [7.995, 10.215, 16.618], [10.649, 10.082, 16.422], [9.138, 2.165, 16.459], [5.901, 6.92, 14.768]]}, "run_times": ["melt and quench of 2 cells with the learned potential PET-MAD, 64 runs (164 atoms): 3,224 to 7,169 s each on 4 vCPUs (AMD EPYC, Intel Xeon).", "r²SCAN relaxation, 128 runs (164 atoms): 343 to 2,541 s each on 16 vCPUs (AMD EPYC, Intel Xeon).", "HSE06 single point, 4 runs (164 atoms): 760 to 2,092 s each on 16 vCPUs (AMD EPYC, Intel Xeon)."]}